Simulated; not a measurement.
{"formula": "C18H24Au2Cl2N8P2", "space_group": "P-1", "property": "Bader charges", "method": {"name": "r²SCAN+rVV10, with Bader's analysis of the density", "program": "our DFT code", "known_error": "In our tests on over 100 crystals, our DFT code's and VASP's mean charges of an element differed by 0.01 e in the median, and by about 0.3 e at most, in perchlorates, where our DFT code's match a calculation with all the electrons."}, "notes": ["Sites are numbered by element in the order of the structure's list, and are given only where an element's atoms differ by 0.05 e or more.", "A Bader charge is not an oxidation state: in a salt it's usually smaller, and in an alloy it also counts how the atoms share the space.", "Our own script averages the atoms' charges, and gives any maximum of the density on a bond between two like atoms of a non-metal or metalloid to those atoms.", "The values leave out spin–orbit coupling.", "The remaining notes are on the crystal's structure and ground state.", "In a crystal of molecules, the gap in r²SCAN+rVV10 was typically 35 to 45% narrower than by G₀W₀ in our tests."], "structure": {"cell": {"a": 7.582, "b": 9.167, "c": 9.78, "alpha": 107.05, "beta": 104.81, "gamma": 98.67}, "sites": [["Au", "2i", 0.1091, 0.4822, 0.1775], ["C", "2i", 0.0219, 0.9212, 0.998], ["C", "2i", 0.0434, 0.7923, 0.6338], ["C", "2i", 0.2574, 0.2083, 0.2992], ["C", "2i", 0.2638, 0.1736, 0.5127], ["C", "2i", 0.3554, 0.2287, 0.0423], ["C", "2i", 0.3848, 0.7149, 0.0106], ["C", "2i", 0.4047, 0.5239, 0.7745], ["C", "2i", 0.4354, 0.1736, 0.4896], ["C", "2i", 0.4984, 0.1471, 0.8827], ["P", "2i", 0.1725, 0.246, 0.1266], ["N", "2i", 0.1517, 0.1978, 0.3918], ["N", "2i", 0.3366, 0.1133, 0.9162], ["N", "2i", 0.4305, 0.1951, 0.3563], ["N", "2i", 0.477, 0.6633, 0.9097], ["H", "2i", 0.0529, 0.908, 0.1083], ["H", "2i", 0.0615, 0.6903, 0.6673], ["H", "2i", 0.0754, 0.7768, 0.5289], ["H", "2i", 0.1384, 0.8988, 0.7221], ["H", "2i", 0.143, 0.9069, 0.959], ["H", "2i", 0.2123, 0.16, 0.6025], ["H", "2i", 0.2465, 0.6499, 0.997], ["H", "2i", 0.2789, 0.453, 0.7788], ["H", "2i", 0.3725, 0.558, 0.6746], ["H", "2i", 0.4768, 0.9308, 0.2135], ["H", "2i", 0.4386, 0.84, 0.4387], ["H", "2i", 0.5095, 0.4545, 0.7696], ["Cl", "2i", 0.057, 0.7306, 0.2531]], "relaxed_in": "r²SCAN+rVV10", "starting_structure": "a measured one from the Crystallography Open Database"}, "values": {"mean_charges_e": {"Au": 0.05, "C": 0.26, "P": 2.11, "N": -1.27, "H": 0.09, "Cl": -0.56}, "charges_of_unlike_sites_e": {"C1": -0.64, "C2": 0.28, "C3": 0.39, "C4": 0.36, "C5": 0.41, "C6": 0.35, "C7": 0.3, "C8": 0.46, "C9": 0.47, "N1": -1.31, "N2": -1.23, "N3": -1.23, "N4": -1.32, "H1": 0.11, "H2": 0.04, "H3": 0.1, "H4": 0.12, "H5": 0.1, "H6": 0.12, "H7": 0.11, "H8": 0.08, "H9": 0.08, "H10": 0.11, "H11": 0.1, "H12": 0.06}, "mean_basin_volumes_Å3": {"Au": 30.2, "C": 10.3, "P": 8.9, "N": 14.3, "H": 6.1, "Cl": 31.9}}, "ground_state": {"method": "r²SCAN+rVV10", "program": "our DFT code", "energy_above_hull_meV_per_atom": 250, "magnetic_order": "none"}, "notes_on_the_results": {"notes": ["The basins leave out 3% of the cell, where the density is under 0.001 electrons per bohr³."]}, "run_times": {"this_property": ["Our DFT code, r²SCAN+rVV10 single point with Bader charges (56 atoms, 80 k-points): 1.8 min on 16 vCPUs (Intel Xeon)."]}}